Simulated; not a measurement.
{"formula": "Ba7Mn(BO3)6", "space_group": "R-3", "property": "orbital make-up of the electronic states", "method": {"name": "r²SCAN+U (U = 1.7 eV on Mn), with Löwdin's projections of the states", "program": "our DFT code", "known_error": "In our tests on eleven compounds of Cr to Ni, VASP's U, which acts on other orbitals than our DFT code's, gave the d states 1 to 9 points more of the valence edge, in one made the lowest empty state another band's, and moved the d states' centre up by up to 0.4 eV and the anion's p down by up to 0.6 in the five where those were compared, while another choice of orbitals often changes a share by 10 to 60% of itself."}, "notes": ["Our DFT code projects the states on free atoms' orbitals, made orthogonal by Löwdin's method, and our own script averages over energy, so counts and shares are approximate.", "A shell's centre is the mean energy of the middle 80% of its filled states, over all its element's atoms, and its marks are the means around their 10% and 90% points. Its count includes its share of the bonds, so a formally empty shell has one too.", "What a shell has below the lowest energy that is counted, as in the 2s bands of N, O and F, is left out, so its count can be short.", "Energies are from the valence-band top, and states are counted down to −12 eV, or −17 for Ba 5p. A shell may have gaps between its marks, so its centre is a mean and needn't be a level. Weight in a distant band can pull a mark far out, and the centre too.", "The U lowers the filled states of the shell that it acts on and raises the empty ones, so these figures depend on its size.", "The shares of the highest filled and the lowest empty state are means over any states that are degenerate with them. Those within 0.3 eV can differ, since a flatter band nearby can outweigh that state.", "The rest of the states lies in shells that aren't named, such as most elements' outer s, or in no orbital, as between the atoms. Most metals' empty p shells aren't projected on, so their neighbours' counts and shares take in part of that weight.", "The empty d shell of Ba is projected on for the shares, and not for the counts.", "The d shell of Ba is wide enough to take in part of the neighbours' states, so its weight in the filled states can be too high.", "These states are calculated without spin–orbit coupling, which would split Ba 5p.", "The remaining notes are on the crystal's structure and ground state.", "In our tests on oxides, the gap in r²SCAN with a U missed measured ones by 0.5 eV on average, and was about as often too wide as too narrow.", "r²SCAN+U can choose the wrong magnetic order, or give one to a crystal that really has none."], "caution": "The crystal's structure or ground state is in some doubt; see the notes after the results.", "values": {"filled_shells": {"Ba 5p": {"electrons_per_atom": 5.9, "centre_eV": -10.43, "lower_mark_eV": -10.7, "upper_mark_eV": -9.0}, "Mn 3d": {"electrons_per_atom": 4.8, "centre_eV": -4.19, "lower_mark_eV": -6.3, "upper_mark_eV": -1.5}, "B 2p": {"electrons_per_atom": 1.1, "centre_eV": -3.88, "lower_mark_eV": -6.3, "upper_mark_eV": -2.7}, "O 2p": {"electrons_per_atom": 5.1, "centre_eV": -2.34, "lower_mark_eV": -5.4, "upper_mark_eV": -0.4}}, "shares_within_0.3_eV_of_the_valence_band_top_percent": {"O 2p": 93, "Ba 5d": 3, "Mn 3d": 1, "the rest": 3}, "shares_within_0.3_eV_of_the_conduction_band_bottom_percent": {"Mn 3d": 48, "O 2p": 42, "B 2p": 1, "Ba 5d": 1, "the rest": 7}, "shares_of_the_highest_filled_state_percent": {"O 2p": 95, "Ba 5d": 2, "the rest": 3}, "shares_of_the_lowest_empty_state_percent": {"Mn 3d": 48, "O 2p": 42, "B 2p": 2, "Ba 5d": 1, "the rest": 8}, "other_spins_edge_below_the_valence_band_top_eV": 0.02, "other_spins_edge_above_the_conduction_band_bottom_eV": 1.19, "top_and_bottom_have_opposite_spins": false}, "structure": {"cell": {"a": 13.011, "c": 9.526}, "sites": [["Ba", "3a", 0, 0, 0], ["Ba", "18f", 0.0382, 0.4705, 0.2987], ["Mn", "3b", 0, 0, 0.5], ["B", "18f", 0.0584, 0.1866, 0.2556], ["O", "18f", 0.0106, 0.254, 0.2118], ["O", "18f", 0.0303, 0.1395, 0.3934], ["O", "18f", 0.034, 0.8637, 0.1759]], "relaxed_in": "r²SCAN+U (U = 1.7 eV on Mn)", "starting_structure": "a guess, made by putting other elements into another crystal's structure, and relaxing or resizing it with learned potentials"}, "ground_state": {"method": "r²SCAN+U", "program": "our DFT code", "energy_above_hull_meV_per_atom": 3, "magnetic_order": "ferromagnetic", "kind_of_order_is_decided_in_this_method": false}, "notes_on_the_results": {"notes": ["The highest energy at which Ba 5p holds most of the states is −9.83 eV, and the next band begins 2.75 eV above that.", "The remaining notes are on the crystal's structure and ground state.", "The magnetic order is undecided, since the lowest states are too close to rank with confidence. The spins lie 8.2 Å or more apart and hardly couple, so they would be paramagnetic at all but the lowest temperatures."]}, "run_times": {"this_property": ["Our DFT code, r²SCAN+U single point with density of states, 2 runs (32 atoms, 4×4×4 k-mesh, 8×8×8 k-mesh for the density of states, spin-polarised): 1.9 to 2.4 min each on 16 vCPUs (AMD EPYC).", "Of these, the runs added for the analysis of the shells (methods run: r²SCAN+U) used 39 vCPU-minutes.", "Of these, the runs added for the analysis of the band edges (methods run: r²SCAN+U) used 31 vCPU-minutes.", "A calculation may also rest on runs that weren't added for it."]}}